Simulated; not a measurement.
{"series": "Core levels after adsorption of AlCl3 on amorphous SiO₂", "what_changes": "how the surface is ended", "about": "These values are gathered from the members' own records, and the series may have further members that aren't given here. A pair of members is compared in the methods that have both. The methods disagree on it if two put it in opposite orders, each by more than any stated margin, and it's otherwise too close to tell if one is within that margin. Signs are counted likewise. A percentage is null where the mean size is within the margin. Agreement between methods doesn't show that they're right.", "quantities": [{"quantity": "Al 2p3/2 binding energy from the clean face's vacuum level, in eV", "methods_and_checks": ["Plane-wave PAW DFT in VASP 6.6.1, as the difference of total energies with and without a core hole, corrected on a surface for the hole's periodic images. Each functional takes the same structure, which r²SCAN+rVV10 in our DFT code relaxed, mostly from a learned potential's proposal. Each element's binding energies are tied to one measured line, so the functionals' agreement on their size shows little, and it's their changes between members that test them. The runs have a frozen core, and on our test molecules r²SCAN's 2p shifts of Al, Si, P and S were on average 6 to 7% larger than all-electron PySCF's, by up to 0.6 eV, and some metals' were off by as large a share or more. A small shift whose initial- and final-state parts nearly cancel can be off by a larger one. A member with unlike atoms of an element gives the sort that its note names. Unless the quantity names an element, that atom can be of another element from one member to the next, as the one that binds comes first. Outside metals each face has its own zero, its vacuum level, so a change of binding energy between faces includes that of their potentials, and spectra wouldn't show it as it stands. Members can differ in their site and coverage, and their own records have the known errors."], "members": [{"member": "amorphous SiO₂ with 4.1 Si–CH₃ per nm²", "note": "2p3/2 of Al in AlCl3, bonded to 3 Cl, and to O of the surface; its sort is unchecked against measurements", "r²SCAN": 80.12, "HSE06": 80.08, "PBEsol": 79.84}, {"member": "amorphous SiO₂ with 4.1 F per nm²", "note": "2p3/2 of Al in AlCl3, bonded to 3 Cl, and to O of the surface; its sort is unchecked against measurements", "r²SCAN": 81.01, "HSE06": 80.99, "PBEsol": 80.73}, {"member": "amorphous SiO₂ with 4.1 OH per nm²", "note": "2p3/2 of Al in AlCl3, bonded to 3 Cl, and to O of the surface; its sort is unchecked against measurements", "r²SCAN": 81.13, "HSE06": 81.1, "PBEsol": 80.87}, {"member": "dried amorphous SiO₂, with strained, exposed Si and 1.4 free OH per nm²", "note": "2p3/2 of Al in AlCl3, bonded to 3 Cl, and to O of the surface; its sort is unchecked against measurements", "r²SCAN": 80.85, "HSE06": 80.81, "PBEsol": 80.57}], "agreement": {"margin": 0.1, "all methods": {"on_each_member's_sign": {"agree": 4, "disagree": 0}, "on_each_pair's_order": {"agree": 6, "disagree": 0}}, "HSE06 against r²SCAN": {"on_each_member's_sign": {"agree": 4, "disagree": 0}, "on_each_pair's_order": {"agree": 6, "disagree": 0}, "mean_difference": -0.0325, "mean_absolute_difference_as_percent_of_the_mean_size": 0.0, "mean_absolute_difference_in_changes_between_members_as_percent_of_their_mean_size": 2.2}, "PBEsol against r²SCAN": {"on_each_member's_sign": {"agree": 4, "disagree": 0}, "on_each_pair's_order": {"agree": 6, "disagree": 0}, "mean_difference": -0.275, "mean_absolute_difference_as_percent_of_the_mean_size": 0.3, "mean_absolute_difference_in_changes_between_members_as_percent_of_their_mean_size": 1.9}}}, {"quantity": "shift from free AlCl3's Al bonded to 3 Cl, in eV", "methods_and_checks": ["Plane-wave PAW DFT in VASP 6.6.1, as the difference of total energies with and without a core hole, corrected on a surface for the hole's periodic images. Each functional takes the same structure, which r²SCAN+rVV10 in our DFT code relaxed, mostly from a learned potential's proposal. Each element's binding energies are tied to one measured line, so the functionals' agreement on their size shows little, and it's their changes between members that test them. The runs have a frozen core, and on our test molecules r²SCAN's 2p shifts of Al, Si, P and S were on average 6 to 7% larger than all-electron PySCF's, by up to 0.6 eV, and some metals' were off by as large a share or more. A small shift whose initial- and final-state parts nearly cancel can be off by a larger one. A member with unlike atoms of an element gives the sort that its note names. Unless the quantity names an element, that atom can be of another element from one member to the next, as the one that binds comes first. Outside metals each face has its own zero, its vacuum level, so a change of binding energy between faces includes that of their potentials, and spectra wouldn't show it as it stands. Members can differ in their site and coverage, and their own records have the known errors."], "members": [{"member": "amorphous SiO₂ with 4.1 Si–CH₃ per nm²", "note": "2p3/2 of Al in AlCl3, bonded to 3 Cl, and to O of the surface; counted from free AlCl3's Al bonded to 3 Cl; its sort is unchecked against measurements", "r²SCAN": -2.52, "HSE06": -2.56, "PBEsol": -2.57}, {"member": "amorphous SiO₂ with 4.1 F per nm²", "note": "2p3/2 of Al in AlCl3, bonded to 3 Cl, and to O of the surface; counted from free AlCl3's Al bonded to 3 Cl; its sort is unchecked against measurements", "r²SCAN": -1.63, "HSE06": -1.65, "PBEsol": -1.68}, {"member": "amorphous SiO₂ with 4.1 OH per nm²", "note": "2p3/2 of Al in AlCl3, bonded to 3 Cl, and to O of the surface; counted from free AlCl3's Al bonded to 3 Cl; its sort is unchecked against measurements", "r²SCAN": -1.51, "HSE06": -1.54, "PBEsol": -1.54}, {"member": "dried amorphous SiO₂, with strained, exposed Si and 1.4 free OH per nm²", "note": "2p3/2 of Al in AlCl3, bonded to 3 Cl, and to O of the surface; counted from free AlCl3's Al bonded to 3 Cl; its sort is unchecked against measurements", "r²SCAN": -1.79, "HSE06": -1.83, "PBEsol": -1.84}], "agreement": {"margin": 0.1, "all methods": {"on_each_member's_sign": {"agree": 4, "disagree": 0}, "on_each_pair's_order": {"agree": 6, "disagree": 0}}, "HSE06 against r²SCAN": {"on_each_member's_sign": {"agree": 4, "disagree": 0}, "on_each_pair's_order": {"agree": 6, "disagree": 0}, "mean_difference": -0.0325, "mean_absolute_difference_as_percent_of_the_mean_size": 1.7, "mean_absolute_difference_in_changes_between_members_as_percent_of_their_mean_size": 2.2}, "PBEsol against r²SCAN": {"on_each_member's_sign": {"agree": 4, "disagree": 0}, "on_each_pair's_order": {"agree": 6, "disagree": 0}, "mean_difference": -0.045, "mean_absolute_difference_as_percent_of_the_mean_size": 2.4, "mean_absolute_difference_in_changes_between_members_as_percent_of_their_mean_size": 1.9}}}, {"quantity": "Cl 2p3/2 binding energy from the clean face's vacuum level, in eV", "methods_and_checks": ["Plane-wave PAW DFT in VASP 6.6.1, as the difference of total energies with and without a core hole, corrected on a surface for the hole's periodic images. Each functional takes the same structure, which r²SCAN+rVV10 in our DFT code relaxed, mostly from a learned potential's proposal. Each element's binding energies are tied to one measured line, so the functionals' agreement on their size shows little, and it's their changes between members that test them. The runs have a frozen core, and on our test molecules r²SCAN's 2p shifts of Al, Si, P and S were on average 6 to 7% larger than all-electron PySCF's, by up to 0.6 eV, and some metals' were off by as large a share or more. A small shift whose initial- and final-state parts nearly cancel can be off by a larger one. A member with unlike atoms of an element gives the sort that its note names. Unless the quantity names an element, that atom can be of another element from one member to the next, as the one that binds comes first. Outside metals each face has its own zero, its vacuum level, so a change of binding energy between faces includes that of their potentials, and spectra wouldn't show it as it stands. Members can differ in their site and coverage, and their own records have the known errors."], "members": [{"member": "amorphous SiO₂ with 4.1 Si–CH₃ per nm²", "note": "2p3/2 of Cl in AlCl3, bonded to Al; its sort is unchecked against measurements", "r²SCAN": 203.83, "HSE06": 203.81, "PBEsol": 203.83}, {"member": "amorphous SiO₂ with 4.1 F per nm²", "note": "2p3/2 of Cl in AlCl3, bonded to Al; its sort is unchecked against measurements", "r²SCAN": 204.77, "HSE06": 204.76, "PBEsol": 204.75}, {"member": "amorphous SiO₂ with 4.1 OH per nm²", "note": "2p3/2 of Cl in AlCl3, bonded to Al; its sort is unchecked against measurements", "r²SCAN": 205.11, "HSE06": 205.11, "PBEsol": 205.13}, {"member": "dried amorphous SiO₂, with strained, exposed Si and 1.4 free OH per nm²", "note": "2p3/2 of Cl in AlCl3, bonded to Al; its sort is unchecked against measurements", "r²SCAN": 204.54, "HSE06": 204.52, "PBEsol": 204.52}], "agreement": {"margin": 0.1, "all methods": {"on_each_member's_sign": {"agree": 4, "disagree": 0}, "on_each_pair's_order": {"agree": 6, "disagree": 0}}, "HSE06 against r²SCAN": {"on_each_member's_sign": {"agree": 4, "disagree": 0}, "on_each_pair's_order": {"agree": 6, "disagree": 0}, "mean_difference": -0.0125, "mean_absolute_difference_as_percent_of_the_mean_size": 0.0, "mean_absolute_difference_in_changes_between_members_as_percent_of_their_mean_size": 1.7}, "PBEsol against r²SCAN": {"on_each_member's_sign": {"agree": 4, "disagree": 0}, "on_each_pair's_order": {"agree": 6, "disagree": 0}, "mean_difference": -0.005, "mean_absolute_difference_as_percent_of_the_mean_size": 0.0, "mean_absolute_difference_in_changes_between_members_as_percent_of_their_mean_size": 3.4}}}, {"quantity": "shift from free AlCl3's Cl bonded to Al, in eV", "methods_and_checks": ["Plane-wave PAW DFT in VASP 6.6.1, as the difference of total energies with and without a core hole, corrected on a surface for the hole's periodic images. Each functional takes the same structure, which r²SCAN+rVV10 in our DFT code relaxed, mostly from a learned potential's proposal. Each element's binding energies are tied to one measured line, so the functionals' agreement on their size shows little, and it's their changes between members that test them. The runs have a frozen core, and on our test molecules r²SCAN's 2p shifts of Al, Si, P and S were on average 6 to 7% larger than all-electron PySCF's, by up to 0.6 eV, and some metals' were off by as large a share or more. A small shift whose initial- and final-state parts nearly cancel can be off by a larger one. A member with unlike atoms of an element gives the sort that its note names. Unless the quantity names an element, that atom can be of another element from one member to the next, as the one that binds comes first. Outside metals each face has its own zero, its vacuum level, so a change of binding energy between faces includes that of their potentials, and spectra wouldn't show it as it stands. Members can differ in their site and coverage, and their own records have the known errors."], "members": [{"member": "amorphous SiO₂ with 4.1 Si–CH₃ per nm²", "note": "2p3/2 of Cl in AlCl3, bonded to Al; counted from free AlCl3's Cl bonded to Al; its sort is unchecked against measurements", "r²SCAN": -2.6, "HSE06": -2.61, "PBEsol": -2.61}, {"member": "amorphous SiO₂ with 4.1 F per nm²", "note": "2p3/2 of Cl in AlCl3, bonded to Al; counted from free AlCl3's Cl bonded to Al; its sort is unchecked against measurements", "r²SCAN": -1.66, "HSE06": -1.67, "PBEsol": -1.69}, {"member": "amorphous SiO₂ with 4.1 OH per nm²", "note": "2p3/2 of Cl in AlCl3, bonded to Al; counted from free AlCl3's Cl bonded to Al; its sort is unchecked against measurements", "r²SCAN": -1.32, "HSE06": -1.32, "PBEsol": -1.31}, {"member": "dried amorphous SiO₂, with strained, exposed Si and 1.4 free OH per nm²", "note": "2p3/2 of Cl in AlCl3, bonded to Al; counted from free AlCl3's Cl bonded to Al; its sort is unchecked against measurements", "r²SCAN": -1.89, "HSE06": -1.91, "PBEsol": -1.93}], "agreement": {"margin": 0.1, "all methods": {"on_each_member's_sign": {"agree": 4, "disagree": 0}, "on_each_pair's_order": {"agree": 6, "disagree": 0}}, "HSE06 against r²SCAN": {"on_each_member's_sign": {"agree": 4, "disagree": 0}, "on_each_pair's_order": {"agree": 6, "disagree": 0}, "mean_difference": -0.01, "mean_absolute_difference_as_percent_of_the_mean_size": 0.5, "mean_absolute_difference_in_changes_between_members_as_percent_of_their_mean_size": 1.5}, "PBEsol against r²SCAN": {"on_each_member's_sign": {"agree": 4, "disagree": 0}, "on_each_pair's_order": {"agree": 6, "disagree": 0}, "mean_difference": -0.0175, "mean_absolute_difference_as_percent_of_the_mean_size": 1.2, "mean_absolute_difference_in_changes_between_members_as_percent_of_their_mean_size": 4.2}}}, {"quantity": "shift from the substrate's own line, of a surface atom that the species has changed, in eV", "methods_and_checks": ["Plane-wave PAW DFT in VASP 6.6.1, as the difference of total energies with and without a core hole, corrected on a surface for the hole's periodic images. Each functional takes the same structure, which r²SCAN+rVV10 in our DFT code relaxed, mostly from a learned potential's proposal. Each element's binding energies are tied to one measured line, so the functionals' agreement on their size shows little, and it's their changes between members that test them. The runs have a frozen core, and on our test molecules r²SCAN's 2p shifts of Al, Si, P and S were on average 6 to 7% larger than all-electron PySCF's, by up to 0.6 eV, and some metals' were off by as large a share or more. A small shift whose initial- and final-state parts nearly cancel can be off by a larger one. A member with unlike atoms of an element gives the sort that its note names. Unless the quantity names an element, that atom can be of another element from one member to the next, as the one that binds comes first. Outside metals each face has its own zero, its vacuum level, so a change of binding energy between faces includes that of their potentials, and spectra wouldn't show it as it stands. Members can differ in their site and coverage, and their own records have the known errors."], "members": [{"member": "amorphous SiO₂ with 4.1 Si–CH₃ per nm²", "note": "1s of surface O bonded to 2 Si, and to Al of the species; its sort is unchecked against measurements", "r²SCAN": 1.13, "HSE06": 1.16, "PBEsol": 1.09}, {"member": "amorphous SiO₂ with 4.1 F per nm²", "note": "1s of surface O bonded to 2 Si, and to Al of the species; its sort is unchecked against measurements", "r²SCAN": 1.16, "HSE06": 1.17, "PBEsol": 1.09}, {"member": "amorphous SiO₂ with 4.1 OH per nm²", "note": "1s of surface O bonded to H and Si, and to Al of the species; its sort is unchecked against measurements", "r²SCAN": 1.26, "HSE06": 1.28, "PBEsol": 1.22}, {"member": "dried amorphous SiO₂, with strained, exposed Si and 1.4 free OH per nm²", "note": "1s of surface O bonded to H and Si, and to Al of the species; its sort is unchecked against measurements", "r²SCAN": 2.27, "HSE06": 2.26, "PBEsol": 2.14}], "agreement": {"margin": 0.1, "all methods": {"on_each_member's_sign": {"agree": 4, "disagree": 0}, "on_each_pair's_order": {"agree": 4, "disagree": 0, "too_close_to_tell": 2}}, "HSE06 against r²SCAN": {"on_each_member's_sign": {"agree": 4, "disagree": 0}, "on_each_pair's_order": {"agree": 4, "disagree": 0, "too_close_to_tell": 2}, "mean_difference": 0.0125, "mean_absolute_difference_as_percent_of_the_mean_size": 1.2, "mean_absolute_difference_in_changes_between_members_as_percent_of_their_mean_size": 3.7}, "PBEsol against r²SCAN": {"on_each_member's_sign": {"agree": 4, "disagree": 0}, "on_each_pair's_order": {"agree": 4, "disagree": 0, "too_close_to_tell": 2}, "mean_difference": -0.07, "mean_absolute_difference_as_percent_of_the_mean_size": 4.8, "mean_absolute_difference_in_changes_between_members_as_percent_of_their_mean_size": 8.5}}}]}